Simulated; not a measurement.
{"formula": "BaEuMgSb2", "space_group": "Cmc2_1", "property": "magnetic moments under pressure", "method": {"name": "r²SCAN+rVV10, from cells of slightly less and more volume with the shape and atoms relaxed, at 0 K", "program": "dft", "known_error": "In our tests of r²SCAN on three strongly magnetic metals, the net moment's fall with pressure was within 12% of the measured one in two of them, but three times too small in YFe₂, and in 29 crystals whose d ln m/d ln V was 1 or more, another meta-GGA found no magnetic order in half, and typically differed by a factor of two in the rest."}, "notes": ["The values leave out spin–orbit coupling.", "The remaining notes are on the crystal's structure and ground state.", "r²SCAN can make the volume of a compound of divalent Eu 5% too small."], "caution": "The crystal's structure or ground state is in some doubt; see the notes after the results.", "structure": {"cell": {"a": 4.847, "b": 18.646, "c": 7.536}, "sites": [["Ba", "4a", 0, 0.1996, 0], ["Eu", "4a", 0, 0.0205, 0.2868], ["Mg", "4a", 0, 0.4069, 0.1206], ["Sb", "4a", 0, 0.1639, 0.5281], ["Sb", "4a", 0, 0.4405, 0.504]], "relaxed_in": "r²SCAN+rVV10", "starting_structure": "a calculated one from the Open Quantum Materials Database"}, "values": {"log_moment_slope_with_log_volume": -0.02, "hydrostatic_bulk_modulus_GPa": 34.0}, "ground_state": {"method": "r²SCAN+rVV10", "program": "dft", "energy_above_hull_meV_per_atom": 0, "magnetic_order": "ferromagnetic", "kind_of_order_is_decided_in_this_method": false}, "notes_on_the_results": {"notes": ["With 2% less and more volume (steps of 0.02 in ln V), and the shape and atoms relaxed, in the same magnetic order, the pressure changes by +0.71 and −0.65 GPa, which is a bulk modulus of 34.0 GPa. Each 1% of volume changes a by 0.13%, b by 0.30% and c by 0.56%.", "The integral of the spin density's size, which is 1.45 μB per atom, changes by +0.05% when squeezed and by −0.04% when stretched, so d ln m/d ln V is −0.02. The net moment changes by −0.002 and +0.001 μB per formula unit.", "The remaining notes are on the crystal's structure and ground state.", "The magnetic order is undecided, since the lowest states are too close to rank with confidence.", "r²SCAN puts europium's filled 4f states too high, which often closes a gap, and then makes its magnetic order unreliable. In that functional the crystal's electrons nearly fill whole bands, so the real one may well be a semiconductor.", "Spin–orbit coupling takes the ground state's density of states at the Fermi level from 0.10 to 0.62 per eV per atom. So large a change may come from a sharp peak, and is then unreliable.", "r²SCAN+rVV10 can choose the wrong magnetic order in a metal."]}, "run_times": {"this_property": ["r²SCAN+rVV10 relaxation in a fixed cell, 8 runs (10 atoms, 320 k-points, spin-polarised): from 76 s (3 steps) to 2.4 min (4 steps) on 16 vCPUs (Intel Xeon), summing to 13 min."]}}